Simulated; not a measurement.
{"formula": "Mg2ZnO3", "space_group": "Cc", "property": "orbital make-up of the electronic states", "method": {"name": "r²SCAN, with Löwdin's projections of the states", "program": "our DFT code", "known_error": "In our tests on 61 crystals, our DFT code and VASP agreed within 0.05 eV on a centre and 1 point on a share nine times in ten, but another choice of orbitals often changes a share by 10 to 60% of itself, and typically moves a centre by 0.1 eV, or by 0.3 for an early metal's d and 0.7 for a metal's p."}, "notes": ["Our DFT code projects the states on free atoms' orbitals, made orthogonal by Löwdin's method, and our own script averages over energy, so counts and shares are approximate.", "A shell's centre is the mean energy of the middle 80% of its filled states, over all its element's atoms, and its marks are the means around their 10% and 90% points. Its count includes its share of the bonds, so a formally empty shell has one too.", "What a shell has below the lowest energy that is counted, as in the 2s bands of N, O and F, is left out, so its count can be short.", "In our tests against measurement (in arXiv:1505.05245 and arXiv:2007.11150), r²SCAN put the d states of Zn and Cd 1.6 to 3.2 eV too high.", "Energies are from the valence-band top, and states are counted down to −12 eV, or −17 for Zn 3d. A shell may have gaps between its marks, so its centre is a mean and needn't be a level. Weight in a distant band can pull a mark far out, and the centre too.", "The shares of the highest filled and the lowest empty state are means over any states that are degenerate with them. Those within 0.3 eV can differ, since a flatter band nearby can outweigh that state.", "The remaining notes are on the crystal's structure and ground state.", "The gap in r²SCAN is typically 20 to 30% too narrow, by our tests."], "caution": "Some of these results are doubtful; see the notes after them.", "values": {"filled_shells": {"Zn 3d": {"electrons_per_atom": 9.9, "centre_eV": -3.99, "lower_mark_eV": -4.7, "upper_mark_eV": -1.4}, "O 2p": {"electrons_per_atom": 5.5, "centre_eV": -1.85, "lower_mark_eV": -4.2, "upper_mark_eV": -0.4}}, "shares_within_0.3_eV_of_the_valence_band_top_percent": {"O 2p": 81, "Zn 3d": 16, "the rest": 2}, "shares_within_0.3_eV_of_the_conduction_band_bottom_percent": {"O 2p": 6, "the rest": 94}, "shares_of_the_highest_filled_state_percent": {"O 2p": 81, "Zn 3d": 17, "the rest": 2}, "shares_of_the_lowest_empty_state_percent": {"O 2p": 2, "the rest": 98}}, "structure": {"cell": {"a": 5.581, "b": 9.655, "c": 5.591, "beta": 109.63}, "sites": [["Mg", "4a", 0, 0.0829, 0], ["Mg", "4a", 0.0025, 0.251, 0.5004], ["Zn", "4a", 0.0031, 0.416, 0.0025], ["O", "4a", 0.3751, 0.0837, 0.1251], ["O", "4a", 0.3763, 0.2515, 0.6271], ["O", "4a", 0.3798, 0.4159, 0.1264]], "relaxed_in": "r²SCAN", "starting_structure": "a calculated one from the Alexandria database"}, "ground_state": {"method": "r²SCAN", "program": "our DFT code", "energy_above_hull_meV_per_atom": 94, "magnetic_order": "none"}, "notes_on_the_results": {"notes": ["The rest of the states lies in shells that aren't named, such as most elements' outer s, or in no orbital, as between the atoms. At the conduction-band bottom it is so large that the named shells are a poor description. Most metals' empty p shells aren't projected on, so their neighbours' counts and shares take in part of that weight.", "The remaining notes are on the crystal's structure and ground state.", "Another structure of this formula, one from the Materials Project in space group P-3m1, lies 60 meV per atom below the crystal."]}, "run_times": {"this_property": ["Our DFT code, r²SCAN single point with density of states (12 atoms, 180 k-points, 1,584-point k-mesh for the density of states): 45 s on 16 vCPUs (AMD EPYC)."]}}